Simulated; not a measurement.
{"formula": "RbKSnO3", "space_group": "C2/c", "property": "relaxed structure and formation energy", "method": {"name": "r²SCAN", "program": "dft", "known_error": "On oxides and halides in our tests, it missed measured formation enthalpies by 0.07 eV per atom and volumes by 1% on average. Its competing phases and elements may have used any of our builds. Put on one zero, their energies agreed within 0.13 meV per atom in nine of ten, but about one magnetic run in fifty ended in another state."}, "notes": ["A learned potential took the relaxation's first steps, and DFT finished it. No distortion of lower symmetry was looked for, except any that an order of spins or orbitals brings, so the crystal may be unstable against one.", "The values with spin–orbit coupling rest on a further run, with no atom moved. All the others leave it out.", "The hull is built from a list of measured and predicted phases of these elements, in the same method. Most of those were relaxed by a learned potential and then loosely by DFT, which in a few left the potential's cell as it was.", "A label such as O1 counts that element's sites, in the structure's order.", "The formation energy is relative to bcc Rb, bcc K, grey Sn and O₂ molecules.", "Our list of phases has no other structure of this formula, so none was compared.", "The gap in r²SCAN is typically 20 to 30% too narrow, by our tests."], "values": {"formation_energy_eV_per_atom": -1.771, "energy_above_hull_meV_per_atom": 0, "cohesive_energy_eV_per_atom": 4.0, "band_gap_eV": 2.81, "gap_is_direct": true, "least_direct_gap_eV": 2.81, "density_g_per_cm3": 4.32, "volume_Å3_per_atom": 18.66, "magnetic_order": "none", "formation_energy_with_spin_orbit_eV_per_atom": -1.768, "band_gap_with_spin_orbit_eV": 2.82, "least_direct_gap_with_spin_orbit_eV": 2.82, "dimensions_of_bonding": 3, "is_polar": false, "nearest_neighbours_Å": {"Sn–O": 1.94, "K–O": 2.55, "Rb–O": 2.93}, "neighbours": {"Rb": "8 O at 2.93 to 3.44 Å [distorted RbO₈ cube]", "K": "5 O (1 at 2.55, 2 at 2.65 and 2 at 2.67 Å)", "Sn": "5 O (1 at 1.94, 2 at 2.03 and 2 at 2.12 Å) [SnO₅ trigonal bipyramid]", "O1": "1 Sn at 1.94 Å, 1 K at 2.55 Å and 4 Rb (2 at 2.93 and 2 at 3.20 Å)", "O2": "2 Sn at 2.03 and 2.12 Å (99° apart), 2 K at 2.65 and 2.67 Å and 2 Rb at 3.21 and 3.44 Å"}, "shortest_distances_of_other_pairs_Å": {"Sn–Sn": 3.17, "Rb–K": 3.5, "K–Sn": 3.62, "K–K": 3.63, "Rb–Sn": 3.81, "Rb–Rb": 3.87}, "lowest_mixture_of_other_formulas": [{"formula": "K2SnO3", "space_group": "Pnma", "share_of_atoms": 0.5, "formation_energy_eV_per_atom": -1.781, "structure_is_from": "the Materials Project"}, {"formula": "Rb2SnO3", "space_group": "Cmc2_1", "share_of_atoms": 0.5, "formation_energy_eV_per_atom": -1.756, "structure_is_from": "the Materials Project"}], "energy_above_that_mixture_meV_per_atom": -2}, "structure": {"cell": {"a": 6.322, "b": 12.509, "c": 5.759, "beta": 100.5}, "sites": [["Rb", "4e", 0, 0.2522, 0.25], ["K", "4e", 0, 0.5886, 0.25], ["Sn", "4e", 0, 0.9475, 0.25], ["O", "4e", 0, 0.7923, 0.25], ["O", "8f", 0.1999, 0.035, 0.4946]], "relaxed_in": "r²SCAN", "before_relaxation": {"source": "a calculated one from the Alexandria database", "space_group": "C2/c", "cell": {"a": 6.452, "b": 12.695, "c": 5.845, "beta": 99.53}, "sites": [["Rb", "4e", 0, 0.2471, 0.25], ["K", "4e", 0, 0.5873, 0.25], ["Sn", "4e", 0, 0.9471, 0.25], ["O", "4e", 0, 0.7921, 0.25], ["O", "8f", 0.1997, 0.0329, 0.4927]]}}, "notes_on_the_results": {"notes": ["Through its 5 O, Sn shares edges with 2 Sn. That count leaves out Rb and K.", "The relaxed crystal is itself among the listed phases, one from Alexandria.", "No moments survive from a start with parallel spins.", "The band gap is direct, at Γ."]}, "run_times": {"relaxation_and_ground_state": ["The learned potential PET-MAD, first guess at the structure, which DFT may not use (12 atoms): 8 s on 4 vCPUs (AMD EPYC).", "r²SCAN single point, 3 runs (12 atoms): from 5 s (32 k-points) to 15 s (192 k-points) on 4 vCPUs (AMD EPYC), summing to 30 s.", "r²SCAN relaxation (12 atoms, 45 k-points, 5 steps): 9 s on 4 vCPUs (AMD EPYC).", "r²SCAN single point with band energies (12 atoms, 45 k-points, bands at 94 k-points): 8 s on 16 vCPUs (Intel Xeon).", "r²SCAN single point with band energies (12 atoms, 45 k-points, bands at 19 k-points): 8 s on 4 vCPUs (AMD EPYC).", "r²SCAN+SOC single point with band energies (12 atoms, 32 k-points, bands at 11 k-points): 9 s on 16 vCPUs (Intel Xeon).", "Together these used 8.2 vCPU-minutes."]}}